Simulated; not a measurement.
{"formula": "Y2O3", "space_group": "Ia-3", "property": "a dopant's or impurity's charge states, levels and formation energy", "of": {"defect": "interstitial Pt"}, "series": ["Guests between the atoms in Y2O3 (Ia-3)", "Pt between the atoms in different crystals"], "results": {"r²SCAN": {"method": {"name": "r²SCAN supercell at one k-point, searched from several starting structures in PBEsol, corrected for its size, and set against HSE06's band edges, with the energies of the states that are stable or nearly so from a larger supercell of 160 atoms", "program": "VASP 6.6.1 for the supercells and the alignment of the band edges, and our DFT code for the host's permittivities, gap in HSE06 and competing phases, with our own scripts for the search, the relaxations and the size correction", "known_error": "As it's run here, against 10 measured levels of interstitials (all in Si or Ge), this method was 0.08 eV off on average, or 7% of the gap (18% at worst), where guessing mid-gap is 27% off. Any that it didn't find in the gap (2) count as at its edge. That passed our mark. As it's run here, against 33 measured levels of 4d and 5d metals on a site (21 in Si or Ge), this method was 0.18 eV off on average, or 14% of the gap (35% at worst), and mostly too high, where guessing mid-gap is 26% off. Any that it didn't find in the gap (5) count as at its edge. That passed our mark. The tests of the method as it's run here weren't blind: the calculation, and our rules for which values count, were refined after results on those cases had been seen, though nothing was fitted to them. Formation energies were checked only for 8 interstitial 3d metals in Si, and were 0.43 eV (16%) from measured ones on average, and mostly too low.", "formation_energies": "They are VASP's, all lowered by 0.10 eV, which is our DFT code's difference from it on single points at a charge of 0, each with its own elements. That is because VASP's PAW files here are lighter."}, "values": {"host_band_gap_in_HSE06_eV": 5.65, "stable_charges": [4, 3, 2, 0, -2, -3], "further_charges_may_be_stable": true, "transition_levels": [{"charges": "+4/+3", "above_valence_band_eV": 1.4, "below_conduction_band_eV": 4.25}, {"charges": "+3/+2", "above_valence_band_eV": 1.57, "below_conduction_band_eV": 4.08}, {"charges": "+2/0", "above_valence_band_eV": 2.38, "below_conduction_band_eV": 3.28}, {"charges": "0/-2", "above_valence_band_eV": 3.86, "below_conduction_band_eV": 1.79}, {"charges": "-2/-3", "above_valence_band_eV": 5.57, "below_conduction_band_eV": 0.09}], "formation_energy_with_fermi_level_at_valence_band_top_eV": {"+4": -3.71, "+3": -2.31, "+2": -0.74, "+1": 1.93, "0": 4.02, "-1": 8.53, "-2": 11.74, "-3": 17.3, "-4": 23.28}, "formation_energy_with_fermi_level_in_mid_gap_eV": 4.02, "growth_for_these_energies": {"favours_the_defect": "most", "chemical_potentials_from_elements_at_0_K_eV": {"Pt": 0.0}, "in_equilibrium_with": ["elemental Pt"]}, "unpaired_electrons": {"+4": 0, "+3": 1, "+2": 0, "0": 0, "-2": 0, "-3": 1}, "capture_of_a_carrier": {"charge_before": 2, "captures": "electron", "zero_phonon_line_eV": 2.98, "relaxation_energy_eV": 1.62, "mean_phonon_energy_meV": null, "huang_rhys_factor": null, "classical_barrier_to_nonradiative_capture_eV": null, "emission_peak_if_radiative_eV": 1.36, "emission_width_at_300_K_eV": null}}, "bader_charges": {"method": "Bader's partition of r²SCAN's density in our DFT code, on VASP's structures and spins, in units of e. They are usually much smaller than formal charges.", "by_the_cell's_charge": {"+4": {"guest": 1.29, "nearest_neighbours": [{"element": "O", "count": 6, "mean_charge": -1.24, "in_the_perfect_crystal": -1.47}]}, "+3": {"guest": 0.92, "nearest_neighbours": [{"element": "O", "count": 6, "mean_charge": -1.28, "in_the_perfect_crystal": -1.47}]}, "+2": {"guest": 0.61, "nearest_neighbours": [{"element": "O", "count": 4, "mean_charge": -1.29, "in_the_perfect_crystal": -1.47}]}, "0": {"guest": -0.25, "nearest_neighbours": [{"element": "O", "count": 2, "mean_charge": -1.29, "in_the_perfect_crystal": -1.47}]}, "−2": {"guest": -1.28, "nearest_neighbours": [{"element": "Y", "count": 4, "mean_charge": 2.11, "in_the_perfect_crystal": 2.21}, {"element": "O", "count": 3, "mean_charge": -1.44, "in_the_perfect_crystal": -1.47}]}, "−3": {"guest": -1.66, "nearest_neighbours": [{"element": "Y", "count": 4, "mean_charge": 2.08, "in_the_perfect_crystal": 2.21}, {"element": "O", "count": 3, "mean_charge": -1.45, "in_the_perfect_crystal": -1.47}]}}}, "second_code": {"method": "Our DFT code repeated the stable states in r²SCAN as single points on VASP's structures and spins, with its own PAW files and its own energies of the elements. It then searched each for a lower electronic state, with the spin free and the atoms held. The structures, the band edges, any change in a larger supercell and any hydrogen-like estimate are taken from the first calculation, so those aren't checked.", "levels_above_valence_band": {"(+4/+3)": {"VASP_eV": 1.4, "dft_eV": 1.46, "difference_as_percent_of_the_gap": 1.1}, "(+3/+2)": {"VASP_eV": 1.57, "dft_eV": 1.59, "difference_as_percent_of_the_gap": 0.3}, "(+2/0)": {"VASP_eV": 2.38, "dft_eV": 2.38, "difference_as_percent_of_the_gap": 0.1}, "(0/−2)": {"VASP_eV": 3.86, "dft_eV": 3.88, "difference_as_percent_of_the_gap": 0.3}, "(−2/−3)": {"VASP_eV": 5.57, "dft_eV": 5.54, "difference_as_percent_of_the_gap": -0.4}}, "formation_energy_from_the_elements_in_mid_gap": {"VASP_eV": 4.12, "dft_eV": 4.02, "difference_as_percent": -2.5}, "search_by_charge": {"+4": "It found no state more than 0.05 eV lower.", "+3": "It found no state more than 0.05 eV lower.", "+2": "It found no state more than 0.05 eV lower.", "0": "It found no state more than 0.05 eV lower.", "−2": "It found no state more than 0.05 eV lower.", "−3": "It found no state more than 0.05 eV lower."}}, "g0w0": {"method": "Our DFT code ran G₀W₀ from r²SCAN, without spin–orbit coupling, on the host's own cell, with a k-mesh of 2×2×2, and on the defect's closed shells, with the supercell's 80 sites and one k-point. A closed shell's quasiparticle gives the level with the atoms held, and our own code corrects that for the cell's size, taking its charge as a point. VASP's energy of the relaxation that follows is added where an electron leaves, and subtracted where one arrives. A level that takes several electrons at once is the mean of its steps. These levels weren't converged in the cell's size or checked against measurements, and a d or f level can depend strongly on the functional from which G₀W₀ starts.", "host's_gap_eV": 6.19, "levels": {"(+4/+3)": {"r²SCAN's_level_as_percent_of_HSE06's_gap": 25, "no_value_in_G₀W₀": "A run gave no result."}, "(+3/+2)": {"r²SCAN's_level_as_percent_of_HSE06's_gap": 28, "G₀W₀'s_level_above_its_valence_band_eV": 1.59, "as_percent_of_its_gap": 26, "steps": [{"from_charge": 2, "to_charge": 3, "G₀W₀'s_level_with_the_atoms_held_eV": 0.57, "r²SCAN's_relaxation_energy_eV": 1.06, "change_in_a_larger_supercell_eV": -0.04}]}, "(+2/0)": {"r²SCAN's_level_as_percent_of_HSE06's_gap": 42, "G₀W₀'s_level_above_its_valence_band_eV": 2.49, "as_percent_of_its_gap": 40, "steps": [{"from_charge": 2, "to_charge": 1, "G₀W₀'s_level_with_the_atoms_held_eV": 4.46, "r²SCAN's_relaxation_energy_eV": 1.62, "change_in_a_larger_supercell_eV": -0.04}, {"from_charge": 0, "to_charge": 1, "G₀W₀'s_level_with_the_atoms_held_eV": 1.02, "r²SCAN's_relaxation_energy_eV": 1.21, "change_in_a_larger_supercell_eV": -0.03}]}, "(0/−2)": {"r²SCAN's_level_as_percent_of_HSE06's_gap": 68, "G₀W₀'s_level_above_its_valence_band_eV": 4.15, "as_percent_of_its_gap": 67, "steps": [{"from_charge": 0, "to_charge": -1, "G₀W₀'s_level_with_the_atoms_held_eV": 6.31, "r²SCAN's_relaxation_energy_eV": 1.4}, {"from_charge": -2, "to_charge": -1, "G₀W₀'s_level_with_the_atoms_held_eV": 2.21, "r²SCAN's_relaxation_energy_eV": 1.16, "change_in_a_larger_supercell_eV": 0.02}]}, "(−2/−3)": {"r²SCAN's_level_as_percent_of_HSE06's_gap": 98, "G₀W₀'s_level_above_its_valence_band_eV": 5.99, "as_percent_of_its_gap": 97, "steps": [{"from_charge": -2, "to_charge": -3, "G₀W₀'s_level_with_the_atoms_held_eV": 6.67, "r²SCAN's_relaxation_energy_eV": 0.66, "change_in_a_larger_supercell_eV": -0.02}]}}}}, "HSE06": {"method": {"name": "HSE06 supercell at one k-point, with the atoms relaxed from where r²SCAN left them after a search in PBEsol, and corrected for its size, with r²SCAN's changes of energy in a larger supercell of 160 atoms", "program": "Our DFT code, after the semilocal runs in VASP 6.6.1, with our own scripts for the search, the relaxations and the size correction", "known_error": "As it's run here, against 9 measured levels of interstitials (all in Si or Ge), this method was 0.13 eV off on average, or 12% of the gap (28% at worst), where guessing mid-gap is 26% off. Any that it didn't find in the gap (2) count as at its edge. That missed our pass mark, since it lacked over a fifth of the levels. It gave no value for 1 more. As it's run here, against 33 measured levels of 4d and 5d metals on a site (21 in Si or Ge), this method was 0.12 eV off on average, or 10% of the gap (32% at worst), and mostly too high, where guessing mid-gap is 26% off. Any that it didn't find in the gap (6) count as at its edge. That passed our mark. The tests of the method as it's run here weren't blind: the calculation, and our rules for which values count, were refined after results on those cases had been seen, though nothing was fitted to them."}, "values": {"host_band_gap_eV": 5.65, "stable_charges": [4, 3, 2, 0, -2, -3], "further_charges_may_be_stable": true, "transition_levels": [{"charges": "+4/+3", "above_valence_band_eV": 1.49, "below_conduction_band_eV": 4.16}, {"charges": "+3/+2", "above_valence_band_eV": 1.5, "below_conduction_band_eV": 4.16}, {"charges": "+2/0", "above_valence_band_eV": 2.42, "below_conduction_band_eV": 3.23}, {"charges": "0/-2", "above_valence_band_eV": 4.02, "below_conduction_band_eV": 1.63}, {"charges": "-2/-3", "above_valence_band_eV": 5.56, "below_conduction_band_eV": 0.09}]}}, "DD-RSH-CAM": {"method": {"name": "DD-RSH-CAM supercell at one k-point, with the atoms relaxed from where r²SCAN left them after a search in PBEsol, and corrected for its size, with r²SCAN's changes of energy in a larger supercell of 160 atoms", "program": "Our DFT code, after the semilocal runs in VASP 6.6.1, with our own scripts for the search, the relaxations and the size correction", "known_error": "As it's run here, against 9 measured levels of interstitials (all in Si or Ge), this method was 0.23 eV off on average, or 20% of the gap (54% at worst), and mostly too high, where guessing mid-gap is 26% off. Any that it didn't find in the gap (2) count as at its edge. That missed our pass mark, since it lacked over a fifth of the levels. It gave no value for 1 more. As it's run here, against 31 measured levels of 4d and 5d metals on a site (21 in Si or Ge), this method was 0.17 eV off on average, or 13% of the gap (32% at worst), and mostly too high, where guessing mid-gap is 25% off. Any that it didn't find in the gap (6) count as at its edge. That passed our mark. It gave no value for 2 more. The tests of the method as it's run here weren't blind: the calculation, and our rules for which values count, were refined after results on those cases had been seen, though nothing was fitted to them."}, "values": {"host_band_gap_eV": 7.08, "stable_charges": [4, 2, 0, -2, -3], "further_charges_may_be_stable": true, "transition_levels": [{"charges": "+4/+2", "above_valence_band_eV": 2.51, "below_conduction_band_eV": 4.57}, {"charges": "+2/0", "above_valence_band_eV": 3.42, "below_conduction_band_eV": 3.66}, {"charges": "0/-2", "above_valence_band_eV": 5.12, "below_conduction_band_eV": 1.96}, {"charges": "-2/-3", "above_valence_band_eV": 6.68, "below_conduction_band_eV": 0.4}]}}}, "agreement": "The functionals r²SCAN, HSE06 and DD-RSH-CAM agree that this defect can turn positive (a donor level) or negative (an acceptor level), but not on its charges: in r²SCAN and HSE06 it is stable at a charge of +4, +3, +2, 0, −2 and −3; in DD-RSH-CAM at +4, +2, 0, −2 and −3. A level counts here however deep it is, and needn't dope the crystal. Further charges may be stable in each. Of the levels that can be compared, (+2/0) differs most: r²SCAN, HSE06 and DD-RSH-CAM put it 42%, 43% and 48% of the way up their gaps, and differ by 6% of the gap. These results aren't independent: the hybrids start from r²SCAN's structures and spins, or from each other's, and try no other charge, and r²SCAN takes HSE06's band edges.", "formation_energy_from_the_elements_in_mid_gap": {"about": "The guest comes from its element at 0 K, and any atom that it replaces returns to its own, so no compound limits their chemical potentials. The Fermi level is in the middle of HSE06's gap, and each method has its own lowest charge there. The elements have r²SCAN's structures and magnetic orders in each method, but for weak moments and moves worth under 0.05 eV, and any change that r²SCAN found in a larger supercell is added in each. Unless it's noted otherwise, the r²SCAN and rev-vdW-DF2 values are VASP's, shifted by our DFT code's difference from it on single points in r²SCAN. The HSE06 value comes from the same code and supercells as its levels, with no dispersion forces. The rev-vdW-DF2 value comes from single points in VASP on r²SCAN's structures and spins, at each charge within 0.5 eV of the lowest in r²SCAN. HSE06's and rev-vdW-DF2's formation energies haven't been checked against measurements. HSE06's value rests on elemental Pt, and a hybrid is poorly suited to a metal with partly filled d bands.", "r²SCAN": {"program": "VASP, shifted towards our DFT code", "charge": 0, "energy_eV": 4.02}, "HSE06": {"program": "our DFT code", "charge": 0, "energy_eV": 3.83, "by_charge_with_fermi_level_at_valence_band_top_eV": {"+4": -4.01, "+3": -2.51, "+2": -1.01, "0": 3.83, "−2": 11.87, "−3": 17.43}}, "rev-vdW-DF2": {"program": "VASP, shifted towards our DFT code", "charge": 0, "energy_eV": 3.93}, "agreement": {"on_the_sign": "they agree", "spread_eV": 0.19, "spread_as_percent_of_the_mean_size": 5}}, "explaining_quantities": {"about": "These are for the first supercell, and the charges that came out stable, except those whose energy is only an estimate. Each functional relaxes from the last one's structure, and stops once it's predicted to gain under 8 meV more (16 in r²SCAN, after its first step), so distances may be a few hundredths of an Å off its own minimum, or still the last one's. One k-point can split bonds that should be equal, by as much as 6% for a soft centre in a narrow gap, and so a splitting of that size doesn't show a real distortion. A guest's move off its site may be false too. Orbitals are Kohn–Sham ones at the supercell's one k-point, which misses the band edges, and count from that functional's own valence-band top with no correction for the cell's charge, so they aren't transition levels. The nearest atoms needn't all be bonded.", "host_band_edges_on_r²SCAN's_structure_with_the_mean_potentials_aligned": {"r²SCAN": {"valence_band_top_eV": 0.0, "conduction_band_bottom_eV": 4.67}, "HSE06": {"valence_band_top_eV": -0.74, "conduction_band_bottom_eV": 4.92}}, "host_static_permittivity_in_r²SCAN_principal_values": [12.8, 12.8, 12.8], "r²SCAN": {"moments_and_shares": "within VASP's atomic spheres", "by_charge": {"+4": {"nearest_atoms_Å": {"O": [2.07, 2.07, 2.07, 2.07, 2.07, 2.07]}, "largest_move_of_a_host_atom_Å": 0.31, "the_cell's_moment_μB": 0, "highest_filled_orbital": {"eV": -0.16, "percent_on_the_guest": 0}, "lowest_empty_orbital": {"eV": 2.44, "percent_on_the_guest": 51}}, "+3": {"nearest_atoms_Å": {"O": [2.09, 2.09, 2.09, 2.09, 2.38, 2.38]}, "largest_move_of_a_host_atom_Å": 0.29, "the_cell's_moment_μB": 1, "moment_on_the_guest_μB": 0.5, "highest_filled_orbital": {"eV": 0.76, "percent_on_the_guest": 45}, "lowest_empty_orbital": {"eV": 2.01, "percent_on_the_guest": 52}}, "+2": {"nearest_atoms_Å": {"O": [2.08, 2.08, 2.09, 2.09]}, "largest_move_of_a_host_atom_Å": 0.29, "the_cell's_moment_μB": 0, "highest_filled_orbital": {"eV": 1.07, "percent_on_the_guest": 46}, "lowest_empty_orbital": {"eV": 3.17, "percent_on_the_guest": 57}}, "0": {"nearest_atoms_Å": {"O": [1.97, 1.97, 2.88], "Y": [2.51]}, "largest_move_of_a_host_atom_Å": 0.44, "the_cell's_moment_μB": 0, "highest_filled_orbital": {"eV": 1.05, "percent_on_the_guest": 57}, "lowest_empty_orbital": {"eV": 4.68, "percent_on_the_guest": 18}}, "-2": {"nearest_atoms_Å": {"Y": [2.53, 2.63, 2.7, 3.05], "O": [2.54, 2.82, 2.96, 3.11]}, "largest_move_of_a_host_atom_Å": 3.42, "the_cell's_moment_μB": 0, "highest_filled_orbital": {"eV": 1.53, "percent_on_the_guest": 47}, "lowest_empty_orbital": {"eV": 4.56, "percent_on_the_guest": 21}}, "-3": {"nearest_atoms_Å": {"Y": [2.49, 2.63, 2.7, 3.0], "O": [2.53, 2.91, 3.03]}, "largest_move_of_a_host_atom_Å": 3.47, "the_cell's_moment_μB": 1, "moment_on_the_guest_μB": 0.09, "highest_filled_orbital": {"eV": 4.01, "percent_on_the_guest": 22}, "lowest_empty_orbital": {"eV": 4.66, "percent_on_the_guest": 18}}}}, "HSE06": {"moments_and_shares": "Hirshfeld's and Voronoi's, in our DFT code", "by_charge": {"+4": {"nearest_atoms_Å": {"O": [2.05, 2.05, 2.05, 2.05, 2.05, 2.05]}, "largest_move_of_a_host_atom_Å": 0.33, "the_cell's_moment_μB": 0, "highest_filled_orbital": {"eV": -0.16, "percent_on_the_guest": 0}, "lowest_empty_orbital": {"eV": 3.98, "percent_on_the_guest": 43}}, "+3": {"nearest_atoms_Å": {"O": [2.06, 2.06, 2.06, 2.06, 2.36, 2.36]}, "largest_move_of_a_host_atom_Å": 0.31, "the_cell's_moment_μB": 1, "moment_on_the_guest_μB": 0.51, "highest_filled_orbital": {"eV": 0.93, "percent_on_the_guest": 39}, "lowest_empty_orbital": {"eV": 3.37, "percent_on_the_guest": 48}}, "+2": {"nearest_atoms_Å": {"O": [2.06, 2.06, 2.07, 2.07]}, "largest_move_of_a_host_atom_Å": 0.3, "the_cell's_moment_μB": 0, "highest_filled_orbital": {"eV": 1.15, "percent_on_the_guest": 41}, "lowest_empty_orbital": {"eV": 4.79, "percent_on_the_guest": 48}}, "0": {"nearest_atoms_Å": {"O": [1.95, 1.95, 2.89], "Y": [2.52]}, "largest_move_of_a_host_atom_Å": 0.47, "the_cell's_moment_μB": 0, "highest_filled_orbital": {"eV": 1.14, "percent_on_the_guest": 50}, "lowest_empty_orbital": {"eV": 5.66, "percent_on_the_guest": 20}}, "-2": {"nearest_atoms_Å": {"O": [2.51, 2.79, 2.96, 3.1], "Y": [2.53, 2.62, 2.7, 3.1]}, "largest_move_of_a_host_atom_Å": 3.42, "the_cell's_moment_μB": 0, "highest_filled_orbital": {"eV": 2.02, "percent_on_the_guest": 45}, "lowest_empty_orbital": {"eV": 5.54, "percent_on_the_guest": 23}}, "-3": {"nearest_atoms_Å": {"Y": [2.48, 2.63, 2.71, 3.02], "O": [2.52, 2.9, 3.02]}, "largest_move_of_a_host_atom_Å": 3.48, "the_cell's_moment_μB": 1, "moment_on_the_guest_μB": 0.19, "highest_filled_orbital": {"eV": 4.58, "percent_on_the_guest": 25}, "lowest_empty_orbital": {"eV": 5.64, "percent_on_the_guest": 21}}}}, "DD-RSH-CAM": {"moments_and_shares": "Hirshfeld's and Voronoi's, in our DFT code", "by_charge": {"+4": {"nearest_atoms_Å": {"O": [2.03, 2.03, 2.03, 2.03, 2.03, 2.03]}, "largest_move_of_a_host_atom_Å": 0.35, "the_cell's_moment_μB": 0, "highest_filled_orbital": {"eV": -0.17, "percent_on_the_guest": 1}, "lowest_empty_orbital": {"eV": 5.99, "percent_on_the_guest": 42}}, "+2": {"nearest_atoms_Å": {"O": [2.05, 2.05, 2.05, 2.05]}, "largest_move_of_a_host_atom_Å": 0.32, "the_cell's_moment_μB": 0, "highest_filled_orbital": {"eV": 1.17, "percent_on_the_guest": 40}, "lowest_empty_orbital": {"eV": 6.72, "percent_on_the_guest": 45}}, "0": {"nearest_atoms_Å": {"O": [1.95, 1.95, 2.92], "Y": [2.52]}, "largest_move_of_a_host_atom_Å": 0.5, "the_cell's_moment_μB": 0, "highest_filled_orbital": {"eV": 1.25, "percent_on_the_guest": 53}, "lowest_empty_orbital": {"eV": 7.18, "percent_on_the_guest": 20}}, "-2": {"nearest_atoms_Å": {"O": [2.53, 2.8, 2.96, 3.11], "Y": [2.53, 2.63, 2.7, 3.11]}, "largest_move_of_a_host_atom_Å": 3.44, "the_cell's_moment_μB": 0, "highest_filled_orbital": {"eV": 2.59, "percent_on_the_guest": 46}, "lowest_empty_orbital": {"eV": 7.05, "percent_on_the_guest": 23}}, "-3": {"nearest_atoms_Å": {"Y": [2.47, 2.64, 2.72, 3.03], "O": [2.54, 2.92, 3.03]}, "largest_move_of_a_host_atom_Å": 3.49, "the_cell's_moment_μB": 1, "moment_on_the_guest_μB": 0.18, "highest_filled_orbital": {"eV": 5.25, "percent_on_the_guest": 26}, "lowest_empty_orbital": {"eV": 7.19, "percent_on_the_guest": 20}}}}}, "structure": {"host": {"relaxed_in": "r²SCAN", "relaxed_by": "our DFT code", "cell": {"a": 10.609}, "sites": [["Y", "8a", 0, 0, 0], ["Y", "24d", 0.2826, 0, 0.25], ["O", "48e", 0.0983, 0.1408, 0.6299]], "starting_structure": "a measured one from the Crystallography Open Database"}, "defect_in_r²SCAN": {"supercell_vectors_Å": [[0.0, 0.0, -10.609], [0.0, 10.609, 0.0], [10.609, 0.0, 0.0]], "the_16_nearest_atoms_from_the_guest_by_charge_Å": {"+4": [["O", -1.21, 1.38, 0.96], ["O", -1.38, -0.96, -1.21], ["O", 1.38, 0.96, 1.2], ["O", -0.96, -1.21, 1.38], ["O", 0.97, 1.2, -1.38], ["O", 1.21, -1.38, -0.96], ["Y", 0.3, 2.89, 0.02], ["Y", -0.02, 0.3, 2.89], ["Y", -2.89, -0.02, 0.31], ["Y", -0.31, -2.89, -0.02], ["Y", 0.02, -0.3, -2.9], ["Y", 2.9, 0.02, -0.3], ["O", -3.74, 1.15, -1.3], ["O", -1.3, 3.74, -1.15], ["O", 3.74, -1.15, 1.3], ["O", 1.3, -3.74, 1.15]], "+3": [["O", -1.18, 1.4, 1.0], ["O", 1.18, -1.4, -1.0], ["O", 0.99, 1.2, -1.39], ["O", -0.99, -1.2, 1.39], ["O", -1.6, -1.17, -1.32], ["O", 1.6, 1.17, 1.32], ["Y", 0.05, 0.35, 2.84], ["Y", -0.05, -0.35, -2.84], ["Y", 2.85, 0.05, -0.28], ["Y", -2.85, -0.04, 0.28], ["Y", -0.35, -2.87, -0.04], ["Y", 0.35, 2.87, 0.04], ["O", 1.29, -3.71, 1.14], ["O", -1.29, 3.72, -1.14], ["O", -1.16, 1.29, -3.73], ["O", 1.16, -1.29, 3.73]], "+2": [["O", -1.14, 1.42, 1.02], ["O", 1.14, -1.42, -1.02], ["O", 1.01, 1.2, -1.38], ["O", -1.01, -1.2, 1.38], ["O", -1.81, -1.31, -1.4], ["O", 1.81, 1.31, 1.4], ["Y", 0.13, 0.4, 2.78], ["Y", -0.13, -0.39, -2.79], ["Y", 2.81, 0.08, -0.23], ["Y", -2.81, -0.08, 0.23], ["Y", -0.41, -2.84, -0.08], ["Y", 0.41, 2.85, 0.08], ["O", 1.26, -3.69, 1.12], ["O", -1.26, 3.69, -1.13], ["O", 1.17, -1.27, 3.72], ["O", -1.17, 1.27, -3.72]], "0": [["O", 0.32, -1.31, -1.43], ["O", 0.32, 1.31, 1.43], ["Y", 2.51, 0.0, 0.0], ["O", -2.04, 1.55, -1.31], ["O", -2.04, -1.55, 1.31], ["Y", -1.0, -0.03, -2.74], ["Y", -1.0, 0.03, 2.74], ["Y", -0.99, 2.74, 0.34], ["Y", -0.99, -2.74, -0.34], ["Y", -3.23, 0.0, 0.0], ["O", -2.5, 1.4, 1.63], ["O", -2.5, -1.4, -1.62], ["O", 2.99, 1.39, -1.66], ["O", 2.99, -1.4, 1.66], ["O", 3.38, 1.54, 1.31], ["O", 3.38, -1.54, -1.31]], "-2": [["Y", -2.33, 0.74, 0.66], ["O", -0.52, 1.72, 1.8], ["Y", 1.16, 0.6, -2.29], ["Y", 1.27, -2.36, 0.34], ["O", 2.02, -0.76, 1.81], ["O", 2.63, -0.82, -1.09], ["Y", -1.58, -1.66, -2.02], ["O", 2.11, 2.13, -0.82], ["Y", 0.97, 0.6, 3.18], ["Y", 3.29, 0.62, 0.52], ["Y", 0.95, 3.2, 0.84], ["O", -3.26, -0.84, -0.71], ["O", -0.43, -3.34, -1.06], ["O", -0.03, -0.89, -3.48], ["O", -0.16, -3.22, 1.8], ["O", -2.91, 2.05, -1.07]], "-3": [["Y", -2.3, 0.7, 0.64], ["O", -0.49, 1.7, 1.81], ["Y", 1.21, 0.59, -2.26], ["Y", 1.3, -2.34, 0.35], ["O", 2.15, -0.78, 1.79], ["Y", -1.51, -1.66, -1.99], ["O", 2.69, -0.83, -1.12], ["O", 2.25, 2.16, -0.85], ["Y", 0.96, 0.53, 3.1], ["Y", 0.98, 3.11, 0.79], ["Y", 3.34, 0.6, 0.5], ["O", -3.25, -0.86, -0.73], ["O", -0.38, -3.37, -1.09], ["O", 0.02, -0.91, -3.47], ["O", -2.89, 2.04, -1.11], ["O", -2.89, -0.78, 2.25]]}}}, "notes": {"on all the methods": ["Charges from +4 to −4 were calculated, in a supercell of 80 atoms whose images lie 10.6 Å apart. There, at one mean-value k-point, away from Γ, VASP relaxed 144 defect structures with PBEsol, and then, with r²SCAN, the best at each charge that the defect held. A relaxation stops, often at its first step in the second functional, once it is predicted to gain under 4 meV more in the first or 8 meV in the second (16 after its first step), and that gain is counted. One that runs out of steps may have up to 50 meV left. The size correction (after Kumagai and Oba) uses a static permittivity of 12.8. Of the structures in PBEsol, 96 began from random places, at charges of +4, +3, +2, +1, 0, −1, −2 and −3. Where PBEsol left other forms near the best there, the lowest few were relaxed in r²SCAN too. Last, 13 in PBEsol began from the best structure of a nearby charge. That stage, with its finds carried to nearby charges, lowered the first supercell's own state by 0.19 eV at +1, 0.72 eV at −1, 2.00 eV at −2, 2.06 eV at −3 and 2.26 eV at −4.", "No charge more positive than +4 was calculated, though it may reach one, so a level may be missing, and the formation energy too high.", "Only its likeliest places and some random ones were calculated, so a lower one may have been missed.", "A guest that takes a host atom's site, and leaves that atom between the others, can count as this defect too, but the search often misses such forms. The values aren't compared with those of the two as separate defects, which may cost less.", "Only the nearest neighbours are listed, so longer bonds may be left out.", "Every value leaves out spin–orbit coupling, which in r²SCAN hardly changes the host's gap. It is strong in the 5d shell of Pt, so any level or spin that involves that shell is less sure.", "The host was relaxed with its symmetry kept. On a coarser k-mesh that both codes took, VASP's gap with the supercell's PAW files differs from our DFT code's in HSE06 by −0.007 eV (−0.1%), and in DD-RSH-CAM by −0.018 eV (−0.3%).", "DD-RSH-CAM's share of exact exchange comes from the electronic permittivity in r²SCAN, and wasn't made self-consistent. Fitted to the screening in the random-phase approximation on r²SCAN's bands, its inverse range is 1.37 Å⁻¹.", "The search can still miss a lower structure. In 91 settled defects of a random sample, twelve further random starting structures at each charge that they held lowered the least energy at some Fermi level by over 0.1 eV in 11, in r²SCAN's first supercell. The median of those falls was 0.4 eV (17% of the gap), and the largest 1.9 eV. Counting unstable charges too, 27 of 424 states fell by over 0.1 eV. This record's values include no such further random structures.", "At a charge of +1, the stage with random starts replaced the search's earlier state, for a gain of under 0.5 eV. That earlier state didn't go on to any larger supercell or hybrid, where it could be the lower. ", "To scale any error here, 0.1 eV is 1.8% of this crystal's gap in HSE06. The tests and other runs of ours that the methods' notes cite mostly used earlier builds of the programs."], "on r²SCAN": ["Aligned by the mean electrostatic potential, HSE06's valence-band top lies 0.74 eV below r²SCAN's, and its conduction-band bottom 0.24 eV above r²SCAN's, whose gap is 4.67 eV with the supercell's settings. Unless it is said below, a deep level stays put while those edges move, so its depth changes by that edge's shift.", "With r²SCAN, VASP also relaxed the states that are stable or nearly so in a larger supercell, of 160 atoms whose images lie 15.0 Å apart, and corrected them likewise. That changed their energies by +0.16 eV at +4, +0.08 eV at +3, +0.03 eV at +2, −0.01 eV at +1, −0.04 eV at 0, −0.04 eV at −1, −0.02 eV at −2 and −0.05 eV at −3. The results include those changes, while the structures and the relaxation that follows a capture are the first cell's. Any other charge takes the change of the nearest one that was repeated. Counting from the valence-band top, the first cell alone gave (+4/+3) at 1.49 eV; (+3/+2) at 1.61 eV; (+2/0) at 2.41 eV; (0/−2) at 3.85 eV; (−2/−3) at 5.59 eV.", "The level (+2/0) takes more than one electron at once (negative U), and there the charge +1 lies 0.29 eV higher. The level (0/−2) takes more than one electron at once (negative U), and there the charge −1 lies 0.65 eV higher.", "At a charge of +4, it has 6 O at 2.07 Å. At a charge of +3, with one unpaired electron and 49% of the atoms' spin on one Pt, it has 6 O at 2.09 to 2.38 Å. At a charge of +2, it has 4 O at 2.09 Å. At a charge of 0, it has 2 O at 1.97 Å. At a charge of −2, it has 4 Y at 2.53 to 3.05 Å and 3 O at 2.54 to 2.96 Å, and one O atom has moved 3.4 Å off its site.", "At a charge of +2 the defect can capture an electron from the conduction-band bottom, which frees 2.98 eV. The atoms then rearrange, by 47.1 amu^½ Å in mass-weighted distance, and give 1.62 eV to phonons, so the emission peaks at 1.36 eV. Of that relaxation, 0.31 eV is the correction for the cell's size, mostly for the ions' polarisation beyond it. The motion and its forces are only those within the cell. An atom moves by 1.5 Å or more, even to the nearest copy of the final structure. Any error in HSE06's gap passes into these energies. So this capture's relaxation probably includes a step from one well to another, which one pair of parabolas doesn't describe, and no phonon energy, Huang–Rhys factor, barrier or width is given. This capture is at the level (+2/+1), 2.67 eV above the valence-band top and 2.98 eV below the conduction-band bottom. That isn't among the levels above, since the state at a charge of +1 misses being stable by 0.29 eV where it comes nearest. In that state, with one unpaired electron and 53% of the atoms' spin on one Pt, it has 3 O at 2.01 to 2.24 Å. This isn't the light of a transition within Pt's own d or f shells, which wasn't calculated. The electron is taken from its band's edge, though by this method it first traps itself in this crystal, by perhaps 0.41 eV, which would lower the zero-phonon line by as much. In our tests of an earlier version of this method in GaN, emission peaks were 0.15 to 0.9 eV too low, or 4 to 26% of its gap.", "Where Pt has a partly filled d or f shell, its levels are less sure, since r²SCAN misplaces such a shell. That near the conduction-band bottom, and at so high a charge, (−2/−3) may not lie in the gap at all, given the error of the correction for the cell's size.", "With the Fermi level less than 0.93 eV above the valence-band top its energy is below zero, so it would form until it had pushed the Fermi level back.", "At a charge of −4, where it isn't stable, the last carriers may be the band's own, which only so small a cell holds near the defect. The size correction reaches 2.9 eV in the first supercell, so the energy at a charge of +4 and +3 is less sure. The level (−2/−3) lies inside r²SCAN's own conduction band, and would leave the gap if it moved with that edge to HSE06's. By this method, the last electron at a charge of −3 is bound hardly more deeply, if at all, than one that traps itself in the perfect crystal, which gains perhaps 0.41 eV with its self-interaction avoided. So it may belong or pass to the host, and that charge may not be stable. The charge +3 is stable by only 0.09 eV, which is within this method's error, so it may not be stable at all. Its structure at a charge of −3 isn't described here, and may differ by bonds that are broken or made. HSE06 often makes so wide a gap too narrow, by a few tenths of an eV or, in the widest, by over 2 eV, so levels may lie further from one edge or both than is given, and one just inside the true gap may be missed. The edges' error also passes into the formation energies of charged states, and of those with a shallow or localised carrier.", "The chemical potentials rest on energies at 0 K in r²SCAN, by our DFT code, of the elements, the host and any competing phases, each relaxed within its symmetry and searched for lower magnetic states in small cells. Those phases were picked from lists of known and predicted crystals by earlier calculations and learned potentials' estimates, so one may have been missed. Unmeasured cells that seem to be only the host with a little of the guest weren't counted."], "on HSE06": ["Our DFT code then relaxed the perfect cell and nine of the defect's structures in HSE06, on the same lattice. The perfect cell's atoms hardly moved. The valence-band top and the gap of 5.65 eV are HSE06's by our DFT code for the crystal's own cell, whose atoms were relaxed likewise, but on a k-mesh and with its symmetry kept. That hardly changed the gap.", "At each structure's end our DFT code searched for a lower electronic state, with the net spin free. The atoms were held in that search, so it can miss a state that is lower only once they have moved. For the states that count it found none more than 0.03 eV lower.", "With r²SCAN, VASP also relaxed the states that are stable or nearly so in a larger supercell, of 160 atoms whose images lie 15.0 Å apart, and corrected them likewise. That changed their energies by +0.16 eV at +4, +0.08 eV at +3, +0.03 eV at +2, −0.01 eV at +1, −0.04 eV at 0, −0.04 eV at −1, −0.02 eV at −2 and −0.05 eV at −3. HSE06 wasn't run in that cell, and its energies at those charges are given the same changes. Any other charge takes the change of the nearest one that was repeated.", "As the Fermi level rises through the gap, the defect's charge goes from +4 to +3, then +2, then 0, then −2, then −3. (+4/+3) lies 1.49 eV above the valence-band top and 4.16 eV below the conduction-band bottom. (+3/+2) lies 1.50 eV above the valence-band top and 4.16 eV below the conduction-band bottom. (+2/0) lies 2.42 eV above the valence-band top and 3.23 eV below the conduction-band bottom. It takes more than one electron at once (negative U), and there the charge +1 lies 0.40 eV higher. (0/−2) lies 4.02 eV above the valence-band top and 1.63 eV below the conduction-band bottom. It takes more than one electron at once (negative U), and there the charge −1 lies 0.75 eV higher. (−2/−3) lies 5.56 eV above the valence-band top and 0.09 eV below the conduction-band bottom.", "Counting from the valence-band top, the study from r²SCAN's energies, in the same gap, has (+4/+3) at 1.40 eV; (+3/+2) at 1.57 eV; (+2/0) at 2.38 eV; (0/−2) at 3.86 eV; (−2/−3) at 5.57 eV.", "At a charge of +4, it has 6 O at 2.05 Å. At a charge of +3, with one unpaired electron and 91% of the atoms' spin on one Pt and two O, it has 6 O at 2.06 to 2.36 Å. At a charge of +2, it has 4 O at 2.06 Å. At a charge of 0, it has 2 O at 1.95 Å. At a charge of −2, it has 3 O at 2.51 to 2.96 Å and 3 Y at 2.53 to 2.70 Å, and one O atom has moved 3.4 Å off its site.", "The defect's own relaxation in HSE06 gained 0.05 eV at +4, 0.03 eV at +3, 0.02 eV at +2, 0.01 eV at +1, 0.02 eV at 0, 0.01 eV at −1, 0.02 eV at −2, 0.02 eV at −3 and 0.02 eV at −4.", "The following capture's numbers are only for information, and aren't settled, since one of its two states isn't counted as stable. At a charge of +2 the defect can capture an electron from the conduction-band bottom, which frees 2.83 eV. The atoms then rearrange, by 47.2 amu^½ Å in mass-weighted distance, and give 1.78 eV to phonons, so the emission peaks at 1.05 eV. Of that relaxation, 0.31 eV is the correction for the cell's size, mostly for the ions' polarisation beyond it. The motion and its forces are only those within the cell. An atom moves by 1.5 Å or more, even to the nearest copy of the final structure. Any error in HSE06's gap passes into these energies. So this capture's relaxation probably includes a step from one well to another, which one pair of parabolas doesn't describe, and no phonon energy, Huang–Rhys factor, barrier or width is given. This capture is at the level (+2/+1), 2.83 eV above the valence-band top and 2.83 eV below the conduction-band bottom. That isn't among the levels above, since the state at a charge of +1 misses being stable by 0.40 eV where it comes nearest. In that state, with one unpaired electron and 55% of the atoms' spin on one Pt, it has 3 O at 1.99 to 2.22 Å.", "Where Pt has a partly filled d or f shell, its levels are less sure, since its starting structures and spins come from semilocal functionals, and a hybrid too can misplace such a shell. That near the conduction-band bottom, and at so high a charge, (−2/−3) may not lie in the gap at all, given the error of the correction for the cell's size.", "The charge +3 is stable by only 0.01 eV, which is within this method's error, so it may not be stable at all. In the study in r²SCAN, the last electron at a charge of −3 is bound hardly more deeply, if at all, than one that traps itself in the perfect crystal, which gains perhaps 0.41 eV with its self-interaction avoided. So it may belong or pass to the host, and that charge may not be stable. HSE06 often makes so wide a gap too narrow, by a few tenths of an eV or, in the widest, by over 2 eV, so levels may lie further from one edge or both than is given, and one just inside the true gap may be missed."], "on DD-RSH-CAM": ["Our DFT code then relaxed the perfect cell and nine of the defect's structures in DD-RSH-CAM, on the same lattice. The perfect cell's atoms moved by up to 0.01 Å, which gained 0.03 eV, and the defect's structures were given the same moves beforehand. The valence-band top and the gap of 7.08 eV are DD-RSH-CAM's by our DFT code for the crystal's own cell, whose atoms were relaxed likewise, but on a k-mesh and with its symmetry kept. That hardly changed the gap. DD-RSH-CAM's share of exact exchange falls from 100% at short range to 27% at long range, which is the inverse of the crystal's electronic permittivity, and is half way between at 0.3 Å.", "At each structure's end our DFT code searched for a lower electronic state, with the net spin free. The atoms were held in that search, so it can miss a state that is lower only once they have moved. For the states that count it found none more than 0.03 eV lower.", "With r²SCAN, VASP also relaxed the states that are stable or nearly so in a larger supercell, of 160 atoms whose images lie 15.0 Å apart, and corrected them likewise. That changed their energies by +0.16 eV at +4, +0.08 eV at +3, +0.03 eV at +2, −0.01 eV at +1, −0.04 eV at 0, −0.04 eV at −1, −0.02 eV at −2 and −0.05 eV at −3. DD-RSH-CAM wasn't run in that cell, and its energies at those charges are given the same changes. Any other charge takes the change of the nearest one that was repeated.", "As the Fermi level rises through the gap, the defect's charge goes from +4 to +2, then 0, then −2, then −3. (+4/+2) lies 2.51 eV above the valence-band top and 4.57 eV below the conduction-band bottom. It takes more than one electron at once, but there the charge +3 lies 0.06 eV higher, so near that a negative U isn't shown. (+2/0) lies 3.42 eV above the valence-band top and 3.66 eV below the conduction-band bottom. It takes more than one electron at once (negative U), and there the charge +1 lies 0.43 eV higher. (0/−2) lies 5.12 eV above the valence-band top and 1.96 eV below the conduction-band bottom. It takes more than one electron at once (negative U), and there the charge −1 lies 0.73 eV higher. (−2/−3) lies 6.68 eV above the valence-band top and 0.40 eV below the conduction-band bottom.", "Counting from the valence-band top, the study from r²SCAN's energies, in HSE06's gap of 5.7 eV, has (+4/+3) at 1.40 eV; (+3/+2) at 1.57 eV; (+2/0) at 2.38 eV; (0/−2) at 3.86 eV; (−2/−3) at 5.57 eV. That puts (+4/+3) 4.25 eV, (+3/+2) 4.08 eV, (+2/0) 3.28 eV, (0/−2) 1.79 eV and (−2/−3) 0.09 eV below HSE06's conduction-band bottom.", "At a charge of +4, it has 6 O at 2.03 Å. At a charge of +2, it has 4 O at 2.05 Å. At a charge of 0, it has 2 O at 1.95 Å. At a charge of −2, it has 3 Y at 2.53 to 2.70 Å and 3 O at 2.53 to 2.96 Å, and one O atom has moved 3.4 Å off its site. At a charge of −3, with one unpaired electron and 49% of the atoms' spin on one Pt and three Y, it has 3 Y at 2.47 to 2.72 Å and 2 O at 2.54 to 2.92 Å, and one O atom has moved 3.5 Å off its site.", "The defect's own relaxation in DD-RSH-CAM gained 0.17 eV at +4, 0.10 eV at +3, 0.07 eV at +2, 0.04 eV at +1, 0.06 eV at 0, 0.05 eV at −1, 0.05 eV at −2, 0.06 eV at −3 and 0.06 eV at −4.", "The following capture's numbers are only for information, and aren't settled, since one of its two states isn't counted as stable. At a charge of +1 the defect can capture a hole from the valence-band top, which frees 3.85 eV. The atoms then rearrange, by 47.2 amu^½ Å in mass-weighted distance, and give 2.17 eV to phonons, so the emission peaks at 1.68 eV. Of that relaxation, 0.41 eV is the correction for the cell's size, mostly for the ions' polarisation beyond it. The motion and its forces are only those within the cell. An atom moves by 1.5 Å or more, even to the nearest copy of the final structure. By the forces that set off that motion, the phonons' mean energy is 44 meV, and so the Huang–Rhys factor is 49. That makes the band 0.73 eV wide at half its height in the cold, and 0.88 eV at 300 K. The two states' parabolas cross 0.33 eV up, which is the classical barrier to capture without light. Any error in DD-RSH-CAM's gap passes into these energies. This capture is at the level (+2/+1), 3.85 eV above the valence-band top and 3.23 eV below the conduction-band bottom. That isn't among the levels above, since the state at a charge of +1 misses being stable by 0.43 eV where it comes nearest. In that state, with one unpaired electron and 58% of the atoms' spin on one Pt, it has 3 O at 1.99 to 2.22 Å.", "Where Pt has a partly filled d or f shell, its levels are less sure, since its starting structures and spins come from semilocal functionals, and a hybrid too can misplace such a shell.", "In the study in r²SCAN, the last electron at a charge of −3 is bound hardly more deeply, if at all, than one that traps itself in the perfect crystal, which gains perhaps 0.41 eV with its self-interaction avoided. So it may belong or pass to the host, and that charge may not be stable. In our tests on oxides of Zn, Cd or main-group metals, DD-RSH-CAM's gap was usually wider than the measured one, in nine of them by 0.7 eV on average. So this gap may be too wide, and levels may lie nearer one edge or both than is given."]}, "run_times": ["HSE06 single point, with a search for lower states, in our DFT code, 2 runs (80 to 81 atoms): 388 to 712 s each on 8 vCPUs (AMD EPYC, Intel Xeon).", "HSE06 relaxation, with a search for lower states, in our DFT code, 11 runs (80 to 81 atoms): 232 to 3,114 s each on 8 vCPUs (AMD EPYC, Intel Xeon).", "HSE06 band edges of the host in our DFT code (40 atoms): 54 s on 16 vCPUs (AMD EPYC).", "HSE06 relaxation of the host's own cell in our DFT code (40 atoms): 318 s on 8 vCPUs (Intel Xeon).", "HSE06 band edges of the host in our DFT code (40 atoms): 151 s on 8 vCPUs (Intel Xeon).", "DD-RSH-CAM single point, with a search for lower states, in our DFT code, 2 runs (80 to 81 atoms): 528 to 544 s each on 8 vCPUs (AMD EPYC, Intel Xeon).", "DD-RSH-CAM relaxation, with a search for lower states, in our DFT code, 11 runs (80 to 81 atoms): 414 to 4,092 s each on 8 vCPUs (AMD EPYC, Intel Xeon).", "DD-RSH-CAM band edges of the host in our DFT code (40 atoms): 93 s on 16 vCPUs (AMD EPYC).", "DD-RSH-CAM relaxation of the host's own cell in our DFT code (40 atoms): 278 s on 8 vCPUs (AMD EPYC).", "DD-RSH-CAM band edges of the host in our DFT code (40 atoms): 675 s on 8 vCPUs (Intel Xeon).", "HSE06 single point of a reference in our DFT code (1 atoms): 17 s on 8 vCPUs (AMD EPYC).", "r²SCAN single point, with a search for lower states, in our DFT code, 7 runs (80 to 81 atoms): 51 to 485 s each on 8 vCPUs (AMD EPYC, Intel Xeon).", "r²SCAN single point of a reference in our DFT code (1 atoms): 3 s on 8 vCPUs (AMD EPYC).", "G₀W₀ of the host in our DFT code (40 atoms): 29 s on 16 vCPUs (Intel Xeon).", "G₀W₀ of a doped supercell in our DFT code, 4 runs (81 atoms): 100 to 187 s each on 16 vCPUs (AMD EPYC, Intel Xeon)."]}